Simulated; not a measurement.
{"series": "Exchange of Me in ZrCp2Me2 with a co-reactant, in the gas", "what_changes": "the co-reactant", "about": "These values are gathered from the members' own records, and the series may have further members that aren't given here. A pair of members is compared in the methods that have both. The methods disagree on it if two put it in opposite orders, each by more than any stated margin, and it's otherwise too close to tell if one is within that margin. Signs are counted likewise. A percentage is null where the mean size is within the margin. Agreement between methods doesn't show that they're right.", "quantities": [{"quantity": "the reaction's enthalpy at 298 K, in kJ/mol", "methods_and_checks": ["Single points, in Gaussian bases, on PBE0-D3(BJ) structures, with shared vibrational and spin–orbit terms. CCSD(T) is in a triple-zeta basis, with MP2's correction to quadruple zeta. A member may never have been made. The check that follows covers only the members that are marked as within it. On 30 measured exchange enthalpies (nearly all the mean, per ligand, of replacing all of a centre's halides, methyls or hydrides with HF or water), ωB97M-V is off by a mean of 5 kJ/mol (11%), and passes the marks that were set beforehand."], "members": [{"member": "HF, which leaves F on the centre and gives H–Me", "ωB97M-V": -215.3, "PBE0-D3(BJ)": -209.4, "r²SCAN-D4": -224.4, "ωB97M(2)": -215.6, "CCSD(T)": -208.2}, {"member": "NH3, which leaves NH2 on the centre and gives H–Me", "ωB97M-V": -105.5, "PBE0-D3(BJ)": -103.9, "r²SCAN-D4": -110.5, "ωB97M(2)": -109.5, "CCSD(T)": -108.8}, {"member": "H2O, which leaves OH on the centre and gives H–Me", "ωB97M-V": -155.3, "PBE0-D3(BJ)": -150.6, "r²SCAN-D4": -162.4, "ωB97M(2)": -157.9, "CCSD(T)": -153.8}], "agreement": {"margin": 4.0, "all methods": {"on_each_member's_sign": {"agree": 3, "disagree": 0}, "on_each_pair's_order": {"agree": 3, "disagree": 0}}, "PBE0-D3(BJ) against ωB97M-V": {"on_each_member's_sign": {"agree": 3, "disagree": 0}, "on_each_pair's_order": {"agree": 3, "disagree": 0}, "mean_difference": 4.07, "mean_absolute_difference_as_percent_of_the_mean_size": 2.6, "mean_absolute_difference_in_changes_between_members_as_percent_of_their_mean_size": 3.9}, "r²SCAN-D4 against ωB97M-V": {"on_each_member's_sign": {"agree": 3, "disagree": 0}, "on_each_pair's_order": {"agree": 3, "disagree": 0}, "mean_difference": -7.07, "mean_absolute_difference_as_percent_of_the_mean_size": 4.5, "mean_absolute_difference_in_changes_between_members_as_percent_of_their_mean_size": 3.7}, "ωB97M(2) against ωB97M-V": {"on_each_member's_sign": {"agree": 3, "disagree": 0}, "on_each_pair's_order": {"agree": 3, "disagree": 0}, "mean_difference": -2.3, "mean_absolute_difference_as_percent_of_the_mean_size": 1.4, "mean_absolute_difference_in_changes_between_members_as_percent_of_their_mean_size": 3.4}, "CCSD(T) against ωB97M-V": {"on_each_member's_sign": {"agree": 3, "disagree": 0}, "on_each_pair's_order": {"agree": 3, "disagree": 0}, "mean_difference": 1.77, "mean_absolute_difference_as_percent_of_the_mean_size": 2.5, "mean_absolute_difference_in_changes_between_members_as_percent_of_their_mean_size": 9.5}}}, {"quantity": "the saddle point's enthalpy over the separate reactants at 298 K, in kJ/mol", "methods_and_checks": ["Single points, in Gaussian bases, on PBE0-D3(BJ) structures, with shared vibrational and spin–orbit terms. CCSD(T) is in a triple-zeta basis, with MP2's correction to quadruple zeta. A member may never have been made. The check that follows covers only the members that are marked as within it. A check on 9 measured activation energies (of β-hydride elimination from alkyls of B, Al and Ga, and of the decay of SiH4, Si2H6 and GeH4) missed its marks, as only 5 gave a saddle in PBE0. With ωB97M-V added for such saddles, 9 of the same cases give one, and ωB97M-V is off by a mean of 10 kJ/mol (6.3%), and most on Si2H6, whose saddle lies under its products. Its changes between like molecules are 83% off, and too few are clear for a verdict. Any complex of the two reactants isn't calculated here. Where a Lewis acid meets a base such as NH3 or H2O, the barrier from their complex can be higher by 100 kJ/mol or more."], "members": [{"member": "HF, which leaves F on the centre and gives H–Me", "note": "The saddle lies below the separate reactants, which first bind to each other.", "ωB97M-V": -8.7, "PBE0-D3(BJ)": -9.4, "r²SCAN-D4": -18.8, "ωB97M(2)": -5.5, "CCSD(T)": -2.5}, {"member": "NH3, which leaves NH2 on the centre and gives H–Me", "ωB97M-V": 71.1, "PBE0-D3(BJ)": 61.9, "r²SCAN-D4": 58.3, "ωB97M(2)": 70.0, "CCSD(T)": 68.4}, {"member": "H2O, which leaves OH on the centre and gives H–Me", "ωB97M-V": 23.4, "PBE0-D3(BJ)": 17.8, "r²SCAN-D4": 8.4, "ωB97M(2)": 22.7, "CCSD(T)": 23.2}], "agreement": {"margin": 4.0, "all methods": {"on_each_member's_sign": {"agree": 2, "disagree": 0, "too_close_to_tell": 1}, "on_each_pair's_order": {"agree": 3, "disagree": 0}}, "PBE0-D3(BJ) against ωB97M-V": {"on_each_member's_sign": {"agree": 3, "disagree": 0}, "on_each_pair's_order": {"agree": 3, "disagree": 0}, "mean_difference": -5.17, "mean_absolute_difference_as_percent_of_the_mean_size": 15.0, "mean_absolute_difference_in_changes_between_members_as_percent_of_their_mean_size": 10.7}, "r²SCAN-D4 against ωB97M-V": {"on_each_member's_sign": {"agree": 3, "disagree": 0}, "on_each_pair's_order": {"agree": 3, "disagree": 0}, "mean_difference": -12.6, "mean_absolute_difference_as_percent_of_the_mean_size": 36.7, "mean_absolute_difference_in_changes_between_members_as_percent_of_their_mean_size": 6.1}, "ωB97M(2) against ωB97M-V": {"on_each_member's_sign": {"agree": 3, "disagree": 0}, "on_each_pair's_order": {"agree": 3, "disagree": 0}, "mean_difference": 0.467, "mean_absolute_difference_as_percent_of_the_mean_size": 4.8, "mean_absolute_difference_in_changes_between_members_as_percent_of_their_mean_size": 5.4}, "CCSD(T) against ωB97M-V": {"on_each_member's_sign": {"agree": 2, "disagree": 0, "too_close_to_tell": 1}, "on_each_pair's_order": {"agree": 3, "disagree": 0}, "mean_difference": 1.1, "mean_absolute_difference_as_percent_of_the_mean_size": 8.8, "mean_absolute_difference_in_changes_between_members_as_percent_of_their_mean_size": 11.2}}}]}